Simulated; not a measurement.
{"formula": "YbFe2Ge2", "space_group": "I4/mmm", "property": "plasma frequency and Fermi velocity", "method": {"name": "r²SCAN", "program": "The DFT code and BoltzTraP2 26.3.1", "known_error": "In our tests on 28 metals, its plasma frequencies missed the measured ones by 13% in the median and were mostly too high, most of all in the magnets Fe and FeSn, at 1.7 and 2.6 times the measured."}, "notes": ["BoltzTraP2 interpolated the bands from 244 irreducible k-points. The sums over the Fermi surface are at 300 K, without spin–orbit coupling. The plasma frequency is Drude's, unscreened. All electrons are taken to have one mean free path λ, which isn't calculated. Correlations that make electrons heavier are left out.", "These are the figures of the magnetic order that is given, and can change much with that order.", "The remaining notes are on the crystal's structure and ground state.", "r²SCAN binds trivalent Yb too weakly, by about 0.6 eV for each Yb atom beyond its usual error, and divalent YbCl₂ by 0.4, in our tests against measurement. It also puts Yb's filled 4f levels too high, which narrows the gap of a compound of divalent Yb or closes it. r²SCAN puts the magnetic metals Cr, Fe and Co too low in energy beside many of their compounds, so one that has been made can seem unstable, most of all where that element is among its competing phases.", "r²SCAN can give a metal moments that are too large, or that the real one lacks, and can choose the wrong order."], "caution": "The crystal's structure or ground state is in some doubt; see the notes after the results.", "structure": {"cell": {"a": 3.894, "c": 10.922}, "sites": [["Yb", "2a", 0, 0, 0], ["Fe", "4d", 0, 0.5, 0.25], ["Ge", "4e", 0, 0, 0.3859]], "relaxed_in": "r²SCAN", "starting_structure": "a calculated one from the Materials Project"}, "values": {"plasma_frequency_eV": 3.67, "rms_fermi_velocity_1e5_m_per_s": 2.96, "resistivity_times_mean_free_path_1e-16_ohm_m2": 12.1, "lowest_plasma_frequency_eV": 3.66, "highest_plasma_frequency_eV": 3.67, "resistivity_times_mean_free_path_along_best_axis_1e-16_ohm_m2": 11.8, "resistivity_times_mean_free_path_along_worst_axis_1e-16_ohm_m2": 13.0, "spin_polarisation_of_current_percent": 41}, "ground_state": {"method": "r²SCAN", "program": "dft", "energy_above_hull_meV_per_atom": 2, "magnetic_order": "ferromagnetic"}, "notes_on_the_results": {"notes": ["The plasma frequency is 3.67 eV in the ab plane and 3.66 along c, with a root mean square of 3.67.", "The resistivity times λ is 11.8 × 10⁻¹⁶ Ω m² in the ab plane and 13.0 along c, with a harmonic mean of 12.1.", "The mean plasma frequency is 3.08 eV for the majority spin and 2.00 eV for the minority spin, which add in squares. In these sums the two spins have 0.44 and 0.53 states per eV and atom, with root-mean-square velocities of 3.70 and 2.18 × 10⁵ m/s. With one relaxation time, the current's spin polarisation is 41%, in favour of the majority spin.", "The remaining notes are on the crystal's structure and ground state.", "Spin–orbit coupling takes the ground state's density of states at the Fermi level from 0.94 to 1.44 per eV per atom. So large a change may come from a sharp peak, and is then unreliable."]}, "run_times": {"this_property": ["r²SCAN single point with band energies, 3 runs (5 atoms, 2,304 k-points, spin-polarised): from 59 s (bands at 89 k-points) to 61 s (bands at 244 k-points) on 16 vCPUs (AMD EPYC), summing to 3.0 min.", "BoltzTraP2, band interpolation and Boltzmann transport, 2 runs (5 atoms, 20 bands): 24 s (89 irreducible k-points) and 26 s (244 irreducible k-points) on 4 vCPUs (AMD EPYC).", "Together these used 51 vCPU-minutes."]}}